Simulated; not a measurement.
{"formula": "NaIn2VCl6", "space_group": "Pnnm", "property": "relaxed structure and formation energy", "method": {"name": "r²SCAN+U+rVV10 (U = 1 eV on V)", "program": "dft", "known_error": "On oxides and halides with a U in our tests, it missed measured formation enthalpies by 0.03 eV per atom and volumes by 2% on average. Its competing phases and elements may have used any of our builds. Put on one zero, their energies agreed within 0.13 meV per atom in nine of ten, but about one magnetic run in fifty ended in another state."}, "notes": ["A learned potential took the relaxation's first steps, and DFT finished it. No distortion of lower symmetry was looked for, except any that an order of spins or orbitals brings, so the crystal may be unstable against one.", "The hull is built from a list of measured and predicted phases of these elements, in the same method. Most of those were relaxed by a learned potential and then loosely by DFT, which in a few left the potential's cell as it was.", "The energies of the metals with a U, and of O₂, F₂ and Cl₂, each have a shift that is fitted to measured formation enthalpies.", "A label such as Cl1 counts that element's sites, in the structure's order.", "The formation energy is relative to bcc Na, fcc In, V's fitted energy and Cl₂'s fitted energy.", "Our list of phases has no other structure of this formula, so none was compared.", "Its gap is called direct or indirect in the zone of the magnetic cell, which is twice as large as the crystal's primitive cell and folds its bands.", "In our tests on five chlorides and bromides, the gap in r²SCAN with a U was up to 1.5 eV too narrow.", "r²SCAN+U+rVV10 can choose the wrong magnetic order, or give one to a crystal that really has none.", "With a U, an order of the d orbitals can distort a crystal far more than it really does."], "caution": "Some of these results are doubtful; see the notes after them.", "structure": {"cell": {"a": 7.014, "b": 10.058, "c": 7.226}, "sites": [["Na", "2a", 0, 0, 0], ["In", "4g", 0.4662, 0.2774, 0], ["V", "2c", 0, 0.5, 0], ["Cl", "4g", 0.0068, 0.2642, 0], ["Cl", "8h", 0.2422, 0.5013, 0.2302]], "relaxed_in": "r²SCAN+U+rVV10 (U = 1 eV on V)", "before_relaxation": {"source": "a calculated one from the Alexandria database", "space_group": "Pmmn", "origin_choice": 2, "cell": {"a": 7.062, "b": 10.292, "c": 7.54}, "sites": [["Na", "2a", 0.25, 0.25, 0.2201], ["In", "4e", 0.25, 0.039, 0.7065], ["V", "2b", 0.25, 0.75, 0.2689], ["Cl", "4e", 0.25, 0.5181, 0.278], ["Cl", "4f", 0.5079, 0.25, 0.5052], ["Cl", "4f", 0.5078, 0.25, 0.948]]}}, "values": {"formation_energy_eV_per_atom": -1.388, "energy_above_hull_meV_per_atom": 86, "band_gap_eV": 1.4, "gap_is_direct": true, "least_direct_gap_eV": 1.4, "density_g_per_cm3": 3.36, "volume_Å3_per_atom": 25.49, "magnetic_order": "antiferromagnetic", "kind_of_order_is_decided_in_this_method": true, "net_moment_μB_per_formula_unit": 0.0, "dimensions_of_bonding": 3, "is_polar": false, "nearest_neighbours_Å": {"V–Cl": 2.37, "Na–Cl": 2.66, "In–Cl": 3.21}, "neighbours": {"Na": "6 Cl at 2.66 Å [NaCl₆ octahedron, angles 86 to 94°]", "In": "10 Cl at 3.21 to 3.79 Å [2 more Cl at 3.92 Å]", "V": "6 Cl (2 at 2.37 and 4 at 2.38 Å) [VCl₆ octahedron]", "Cl1": "1 V at 2.37 Å, 1 Na at 2.66 Å and 4 In (1 at 3.23, 2 at 3.65 and 1 at 3.79 Å)", "Cl2": "1 V at 2.38 Å, 1 Na at 2.66 Å and 3 In (1 at 3.21, 1 at 3.45 and 1 at 3.69 Å)"}, "shortest_distances_of_other_pairs_Å": {"In–V": 3.96}, "lowest_mixture_of_other_formulas": [{"formula": "In7Cl9", "space_group": "Pa-3", "share_of_atoms": 0.4, "formation_energy_eV_per_atom": -1.074, "structure_is_from": "the Materials Project"}, {"formula": "VCl2", "space_group": "P-3m1", "share_of_atoms": 0.3, "formation_energy_eV_per_atom": -1.623, "structure_is_from": "the Materials Project"}, {"formula": "Na3InCl6", "space_group": "P-31c", "share_of_atoms": 0.25, "formation_energy_eV_per_atom": -1.81, "structure_is_from": "the Materials Project"}, {"formula": "NaCl", "space_group": "Fm-3m", "share_of_atoms": 0.05, "formation_energy_eV_per_atom": -2.091, "structure_is_from": "the Materials Project"}], "energy_above_that_mixture_meV_per_atom": 86}, "notes_on_the_results": {"notes": ["The crystal's relaxation began in space group Pmmn with 20 atoms in the primitive cell, and didn't keep that symmetry.", "Through its 6 Cl, Na shares faces with 6 In, and corners with 2 In and 6 V. Through its 10 Cl, In shares faces with 3 Na, 5 In and 2 V, edges with 2 V, and corners with 1 Na and 8 In. Through its 6 Cl, V shares faces with 4 In, edges with 4 In, and corners with 6 Na.", "The spins lie 7.0 Å or more apart and hardly couple, so they would be paramagnetic at all but the lowest temperatures.", "Occupations of the d shells' natural orbitals, out of 1 for each spin, with U = 1 eV on V: V, majority 0.99 × 2, 0.28, 0.27, 0.16 and minority 0.23 × 2, 0.10, 0.07 × 2.", "The electrons with a U may settle in several states, and this is the lowest that a search found in this cell. The orbitals with a U have less symmetry than the starting structure, and the atoms were free to follow."]}, "run_times": {"relaxation_and_ground_state": ["The learned potential PET-OMat, first guess at the structure, which DFT may not use (20 atoms): 16 s on 4 vCPUs (AMD EPYC).", "r²SCAN+U+rVV10 single point, 10 runs (spin-polarised): from 12 s (20 atoms, 24 k-points) to 52 s (40 atoms, 12 k-points, light settings) on 16 vCPUs (Intel Xeon), summing to 4.8 min.", "r²SCAN+U+rVV10 single point, 5 runs (20 atoms, 24 k-points): from 35 s (spin-polarised, light settings) to 78 s (spin-polarised) on 4 vCPUs (Intel Xeon), summing to 3.9 min.", "r²SCAN+U+rVV10 search for the lowest filling of the orbitals, 3 runs (spin-polarised, light settings): from 2.0 min (40 atoms, 2 k-points) to 10 min (20 atoms, 4 k-points) on 4 vCPUs (Intel Xeon), summing to 16 min.", "r²SCAN+U+rVV10 relaxation, 6 runs (spin-polarised): from 26 s (20 atoms, 24 k-points, 2 steps) to 1.9 min (40 atoms, 36 k-points, 2 steps) on 16 vCPUs (Intel Xeon), summing to 7.2 min.", "r²SCAN+U+rVV10 single point with band energies, 2 runs (40 atoms, 36 k-points, spin-polarised): 87 s (bands at 12 k-points) and 3.0 min (bands at 35 k-points) on 16 vCPUs (Intel Xeon).", "Together these used 5.7 vCPU-hours."]}}